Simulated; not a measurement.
{"formula": "Ti2Pd4Au3", "space_group": "C2/m", "property": "Mössbauer parameters", "of": {"nucleus": "197Au"}, "method": {"name": "r²SCAN", "program": "dft", "known_error": "Those of linear gold(I) were 11 to 38% too small, and those of square-planar gold(III) up to 1.9 mm/s off, most of all where the measured one is near zero."}, "notes": ["Spin–orbit coupling is left out, which can move the gradients at and beside Au. In our tests it moved some heavy elements' by next to nothing, and Bi's in Bi₂Se₃ by over half.", "The line was fitted to shifts from −1.47 to +2.45 mm/s, so one outside that range may be further off."], "structure": {"cell": {"a": 8.873, "b": 3.928, "c": 8.485, "beta": 107.59}, "sites": [["Ti", "4i", 0.3302, 0, 0.7781], ["Pd", "4i", 0.0021, 0, 0.3238], ["Pd", "4i", 0.3318, 0, 0.1081], ["Au", "2a", 0, 0, 0], ["Au", "4i", 0.3324, 0, 0.4401]], "relaxed_in": "r²SCAN", "starting_structure": "a calculated one from the Alexandria database"}, "values": {"sites": {"Au1": {"isomer_shift_mm_per_s": null, "quadrupole_splitting_mm_per_s": -2.37, "Vzz_1e21_V_per_m2": -22.0, "asymmetry": 0.34, "Vzz_axis": "at 42° to its shortest bond (to Pd)"}, "Au2": {"isomer_shift_mm_per_s": null, "quadrupole_splitting_mm_per_s": -0.83, "Vzz_1e21_V_per_m2": -7.83, "asymmetry": 0.05, "Vzz_axis": "at 76° to its shortest bond (to Ti)"}}}, "ground_state": {"method": "r²SCAN", "program": "dft", "energy_above_hull_meV_per_atom": 0, "magnetic_order": "none"}, "notes_on_the_results": {"notes": ["The parameters are for atoms at rest. Velocities are for the γ ray of 77.3 keV. The splitting has the sign of eQVzz, for the ground level's tabulated quadrupole moment Q of +547 mb (Stone, IAEA, INDC(NDS)-0833, 2021). A site's number counts its element's sites in the structure's order.", "At Au1 the isomer shift comes out as +3.43 mm/s.", "At Au2 the isomer shift comes out as +2.74 mm/s.", "By Löwdin's projections in the DFT code, Au1's d orbitals hold 9.63 electrons, and dxy + dx²−y² − (dxz + dyz)/2 − dz² is −0.04, with z along the axis of Vzz; Au2's d orbitals hold 9.64 electrons, and dxy + dx²−y² − (dxz + dyz)/2 − dz² is −0.03, with z along the axis of Vzz. These counts move charge from anions to cations, so they compare only between sites with like neighbours, and to about 0.03 electron. A positive imbalance makes Vzz more positive, but uneven p orbitals, which aren't counted, often outweigh it.", "The isomer shift is against a source in Pt, from the density at the nucleus by a straight line that is fitted to the measured shifts of 12 sites. It misses those by nearly a fifth of their range, so the shift isn't given as a value."]}, "run_times": {"this_property": ["r²SCAN single point with electric field gradients (9 atoms, 3,072 k-points): 84 s on 16 vCPUs (Intel Xeon).", "r²SCAN single point with electric field gradients on a coarser k-mesh as a check (9 atoms, 1,512 k-points): 3.0 min on 4 vCPUs (Intel Xeon).", "r²SCAN single point (9 atoms, 640 k-points): 19 s on 16 vCPUs (AMD EPYC).", "Together these used 40 vCPU-minutes."]}}